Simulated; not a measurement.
{"formula": "PbCd2F8", "space_group": "I-42m", "property": "effective masses", "method": {"name": "r²SCAN without spin–orbit coupling or phonons, as the bare bands' conductivity masses, averaged over each edge's carriers at 300 K", "program": "The DFT code and BoltzTraP2 26.3.1", "known_error": "We have no test on bands as narrow as its holes', whose masses depend strongly on the functional, and whose real carriers often hop as small polarons, while in our tests the electrons' masses of 12 semiconductors were 8% off HSE06's."}, "notes": ["A carrier's mass is the harmonic mean over directions.", "The distance to the next band is the least at one k-point, among the states within 0.1 eV of the edge.", "Coordinates of k are in the reciprocal axes of the conventional cell.", "The remaining notes are on the crystal's structure and ground state.", "The gap of a halide in r²SCAN is typically 25 to 35% too narrow, by our tests."], "structure": {"cell": {"a": 5.181, "c": 11.299}, "sites": [["Pb", "2a", 0, 0, 0], ["Cd", "4e", 0, 0, 0.3236], ["F", "8i", 0.185, 0.185, 0.167], ["F", "8i", 0.2312, 0.2312, 0.4441]], "relaxed_in": "r²SCAN", "starting_structure": "a calculated one, made by putting other elements into a structure from the Materials Project or the Crystallography Open Database and relaxing it with the learned potential PET-OMat"}, "values": {"electron_mass_mₑ": 0.43, "electron_masses_by_direction_mₑ": {"in the ab plane": 0.41, "along c": 0.46}, "electron_density_of_states_mass_mₑ": 0.42, "effective_density_of_conduction_states_at_300_K_per_cm3": 6.8e+18, "conduction_bottom_at": "Γ", "distance_to_the_next_conduction_band_eV": 4.79, "hole_mass_mₑ": 4.0, "hole_masses_by_direction_mₑ": {"in the ab plane": 3.8, "along c": 4.4}, "hole_density_of_states_mass_mₑ": 8.7, "effective_density_of_valence_states_at_300_K_per_cm3": 6.4e+20, "valence_top_at": "near k = (0.52, 0, 0)", "distance_to_the_next_valence_band_eV": 0.04}, "ground_state": {"method": "r²SCAN", "program": "dft", "energy_above_hull_meV_per_atom": 19, "magnetic_order": "none"}, "run_times": {"this_property": ["r²SCAN single point with band energies, 3 runs (11 atoms, 75 k-points): from 7 s (bands at 1 k-point) to 12 s (bands at 46 k-points) on 4 vCPUs (Intel Xeon), summing to 29 s.", "r²SCAN single point with band energies, 4 runs (11 atoms, 75 k-points): from 13 s (bands at 320 k-points) to 17 s (bands at 270 k-points) on 16 vCPUs, summing to 59 s.", "BoltzTraP2, band interpolation and Boltzmann transport (11 atoms, 5 bands, 436 irreducible k-points): 18 s on 4 vCPUs (Intel Xeon).", "Together these used 19 vCPU-minutes."]}}